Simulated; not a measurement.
{"formula": "GaAl3N4", "space_group": "Pm", "property": "point defect", "of": {"defect": "C on N's site", "site": ["N", "1a", 0.3888, 0, 0.9999]}, "method": {"name": "HSE06 supercell at one k-point, with the atoms held where r²SCAN left them after a search in PBEsol, and corrected for its size", "program": "VASP 6.6.1, with our DFT code for the band gap and the permittivities, and pydefect 0.10.1 for the correction", "known_error": "Only two deep acceptors' levels were checked, which were 0.06 and 0.13 eV deeper than measured."}, "notes": ["Each charge's spin was chosen in PBEsol, at a k-point that splits degenerate levels, so a higher one may be the true one. Only the nearest neighbours are listed, so longer bonds may be left out.", "The remaining notes are on the crystal's structure and ground state.", "The gap in r²SCAN is typically 20 to 30% too narrow, by our tests."], "caution": "Some of these results are doubtful; see the notes after them.", "structure": {"cell": {"a": 5.038, "b": 3.125, "c": 5.411, "beta": 90.04}, "sites": [["Ga", "1a", 0, 0, 0], ["Al", "1a", 0.4985, 0, 0.3346], ["Al", "1b", 0.4988, 0.5, 0.8313], ["Al", "1b", 0.9992, 0.5, 0.4989], ["N", "1a", 0.3888, 0, 0.9999], ["N", "1a", 0.8761, 0, 0.3403], ["N", "1b", 0.3768, 0.5, 0.4991], ["N", "1b", 0.8741, 0.5, 0.8255]], "relaxed_in": "r²SCAN", "starting_structure": "a calculated one from the Materials Project"}, "values": {"host_band_gap_eV": 4.93, "stable_charges": null, "transition_levels": [{"charges": "+1/0", "above_valence_band_eV": null, "below_conduction_band_eV": null}, {"charges": "0/-1", "above_valence_band_eV": 1.48, "below_conduction_band_eV": 3.45}]}, "ground_state": {"method": "r²SCAN", "program": "our DFT code", "energy_above_hull_meV_per_atom": 4, "magnetic_order": "none"}, "notes_on_the_results": {"notes": ["Charges from +3 to −1 were calculated, in a supercell of 64 atoms whose images lie 9.7 Å apart. There, at one mean-value k-point, away from Γ, VASP relaxed 18 defect structures with PBEsol, and then, with r²SCAN, the best at each charge that the defect held. A relaxation stops, often at its first step in the second functional, once it is predicted to gain under 4 meV more in the first or 8 meV in the second, and that gain is counted. One that runs out of steps may have up to 50 meV left. The size correction (after Kumagai and Oba) uses a static permittivity of 8.1 to 9.4 by axis. Of three sites it is on the one that is lowest at a charge of −1, by 0.04 and 0.26 eV in PBEsol. Its other charges were started only there, and on another site its levels may differ. Of the four sites that N has, only three were calculated.", "VASP then ran HSE06 on five of the defect's structures and on the perfect cell, with the atoms held. Those are the states that were stable in r²SCAN or might become so, and the hybrid hasn't tested any other charge. The valence-band top is the perfect cell's highest level, moved by r²SCAN's step from its k-point to the true top, and the gap of 4.9 eV is HSE06's by our DFT code.", "The level (0/−1) lies 1.48 eV above the valence-band top and 3.45 eV below the conduction-band bottom.", "At a charge of −1, it has 3 Al at 1.90 Å and 1 Ga at 1.93 Å, where N had 3 Al at 1.89 Å and 1 Ga at 1.96 Å. At a charge of 0, with one unpaired electron and 53% of the atoms' spin on one C, it has 3 Al at 1.94 to 2.00 Å and 1 Ga at 1.95 Å, where N had 3 Al at 1.89 Å and 1 Ga at 1.96 Å. At a charge of +1, with two unpaired electrons and 51% of the atoms' spin on one C, it has 3 Al at 2.01 to 2.05 Å and 1 Ga at 2.02 Å, where N had 3 Al at 1.89 Å and 1 Ga at 1.96 Å.", "At a charge of +3, HSE06 leaves a force of 0.9 eV/Å, net of any in the perfect cell, on an atom of a localised state that misses being stable by 0.04 eV, so that state might gain up to some tenths of an eV by relaxing.", "Where this defect's charge is +3, an atom has left its site, or a carrier lies some way off, so the defect has no clear centre. The size correction's point charge is then put at whichever of several places, among the defect's parts, makes the correction largest. One point charge describes so extended a defect only roughly, so that energy and its levels are less sure.", "HSE06 often makes so wide a gap too narrow, by a few tenths of an eV or, in the widest, by over 2 eV, so levels may lie further from one edge or both than is given, and one just inside the true gap may be missed.", "Another form of this crystal is 3 meV per atom lower, so this one may be unstable to a distortion that this supercell can't hold.", "With two or more holes, this defect may have a lower structure than the search found, since the atoms around it can then bond or move in more ways than were tried. So the values that this is likeliest to change aren't given, and the others are for the structures that were found."]}, "run_times": {"this_property": ["Our DFT code, r²SCAN single point (8 atoms, 108 k-points): 5 s on 4 vCPUs (AMD EPYC 9R45).", "Our DFT code, HSE06 single point with band energies (8 atoms, 72 k-points, bands at 2 k-points): 32 s on 16 vCPUs (Intel Xeon).", "Our DFT code, r²SCAN single point with band energies (8 atoms, 216 k-points, bands at 4 k-points): 9 s on 4 vCPUs (Intel Xeon Platinum 8375C).", "Our DFT code, r²SCAN DFPT Γ-point phonons, permittivity and Born charges with their ground state (8 atoms, 108 k-points, further k-points of its own for the field's response): 11 s on 16 vCPUs (Intel Xeon).", "pydefect, finite-size charge corrections, 24 runs: 2 s each on 4 vCPUs (Intel Xeon), summing to 48 s.", "Its runs, timed or not, include those on the perfect crystal, and the semilocal search for the defect's structures."]}}